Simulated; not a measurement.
{"formula": "K2Nb3O5Cl7", "space_group": "C2/c", "property": "Bader charges", "method": {"name": "r²SCAN, with Bader's analysis of the density", "program": "our DFT code", "known_error": "In our tests on over 100 crystals, our DFT code's and VASP's mean charges of an element differed by 0.01 e in the median, and by about 0.3 e at most, in perchlorates, where our DFT code's match a calculation with all the electrons."}, "notes": ["Sites are numbered by element in the order of the structure's list, and are given only where an element's atoms differ by 0.05 e or more.", "A Bader charge is not an oxidation state: in a salt it's usually smaller, and in an alloy it also counts how the atoms share the space.", "Our own script averages the atoms' charges, and gives any maximum of the density on a bond between two like atoms of a non-metal or metalloid to those atoms.", "The remaining notes are on the crystal's structure and ground state.", "The gap in r²SCAN is typically 20 to 30% too narrow, by our tests."], "structure": {"cell": {"a": 16.934, "b": 8.829, "c": 11.14, "beta": 112.94}, "sites": [["K", "8f", 0.2004, 0.0387, 0.3569], ["Nb", "4e", 0, 0.4626, 0.25], ["Nb", "8f", 0.0029, 0.2124, 0.9741], ["O", "4a", 0, 0, 0], ["O", "8f", 0.0026, 0.286, 0.1229], ["O", "8f", 0.0018, 0.3989, 0.875], ["Cl", "4e", 0, 0.9124, 0.25], ["Cl", "8f", 0.1526, 0.2134, 0.6324], ["Cl", "8f", 0.1526, 0.4272, 0.3411], ["Cl", "8f", 0.1573, 0.207, 0.0491]], "relaxed_in": "r²SCAN", "starting_structure": "a calculated one from the Materials Project"}, "values": {"mean_charges_e": {"K": 0.9, "Nb": 2.75, "O": -1.1, "Cl": -0.65}, "charges_of_unlike_sites_e": {"Nb1": 2.78, "Nb2": 2.73, "O1": -1.13, "O2": -1.07, "O3": -1.1, "Cl1": -0.73, "Cl2": -0.65, "Cl3": -0.62, "Cl4": -0.64}, "mean_basin_volumes_Å3": {"K": 23.3, "Nb": 10.0, "O": 15.4, "Cl": 32.5}}, "ground_state": {"method": "r²SCAN", "program": "our DFT code", "energy_above_hull_meV_per_atom": 0, "magnetic_order": "none"}, "run_times": {"this_property": ["Our DFT code, r²SCAN single point with Bader charges (34 atoms, 60 k-points): 25 s on 16 vCPUs (AMD EPYC)."]}}